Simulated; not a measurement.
{"material": "amorphous Hf₀.₈Mg₀.₂O₁.₃₁N₀.₃₃ on GaN", "family": "amorphous insulators on GaN and silicon carbide", "design": {"channel": "GaN", "host": "Hf", "guest": "Mg", "share": 0.2, "nitrogen": 0.2}, "what": "one periodic stack of amorphous Hf₀.₈Mg₀.₂O₁.₃₁N₀.₃₃ and GaN(0001), with two interfaces", "formula": "Ga120Hf35Mg9H18N136O64", "method": "Quenched from the melt with the learned potential PET-MAD, and partly relaxed in r²SCAN with the channel's inner planes held. The barriers use this stack's line-up, HSE06 edges for the channel, and dielectric-dependent PBE0 edges for the vibrating glass. The channel is two mirrored halves, whose backs are capped with hydrogen and face each other across a gap.", "check_against_measurements": {"summary": "Barriers for holes were compared with 18 photoemission values from three groups, mostly of simple oxides on GaN. A change of insulator within one group's values was 0.63 eV off, against 1.03 eV for predicting no change, but among the metal oxides alone it was hardly better than predicting no change. Barriers for electrons failed the same check (1.6 eV off, no better than no change), and oxynitrides, the interface's own dipole and the other properties are unchecked.", "properties": {"barrier for holes": {"bar": "missed, with an error in a change of 0.63 eV, where 0.5 was allowed and predicting no change gives 1.03", "least_change_taken_as_resolved": "0.65 eV"}}, "failed": {"barrier for electrons": "an error in a change of 1.63 eV, against a bar of 0.50 and 1.60 for predicting no change"}}, "known_limit": "Against 12 measured cases on GaN and SiC, ten of this method's conduction edges were within about 0.8 eV, as often high as low. MgO's was about 3 eV too low, and that of an oxide of Al and Ti 1.5 eV too high. So a change in the barrier for electrons between insulators was no better than predicting none.", "caveats": ["By our own rule, a cell is partly crystallised if its cations' strongest Bragg peak is over half a perfect crystal's. Glassy ones have 0.15 to 0.4 of it, and some lie between.", "The hybrid's gaps of these glasses can miss those of real films by about 2 eV either way. Silica's is 9.9 eV against a measured 8.9 (Afanas'ev and Stesmans, 2000), and MgO's barriers on GaN are 2.3 eV for holes and 0.1 for electrons, against a measured 1.2 and 2.8 (Supardan and colleagues, 2019)."], "against_photoemission": "This very pair wasn't compared. In the check's HfO₂ on GaN, the barrier for holes is 0.31 eV above the median of 2 series of measurements (whose values span 1.3 eV). Nitrogen moves the valence edge, and this design may miss by another amount.", "quench_ps": 13.8, "partly_crystallised": false, "strongest_bragg_peak_of_the_cations": 0.291, "barriers_ev": {"electrons": 1.724, "holes": -0.056}, "r2scan_gap_at_one_k_point_ev": 1.571, "largest_force_left_ev_angstrom": 0.097, "structure_from_learned_potential": {"lattice_angstrom": [[9.567, 5.524, 0.0], [-9.567, 5.524, 0.0], [0.0, 0.0, 46.009]], "sites_fractional": [["Ga", 0.0018, 0.4968, 0.6078], ["Ga", 0.1708, 0.8341, 0.6095], ["Ga", 0.9978, 0.9963, 0.6085], ["Ga", 0.1712, 0.3334, 0.6084], ["Ga", 0.3328, 0.6666, 0.6117], ["Ga", 0.342, 0.1716, 0.6065], ["Ga", 0.505, 0.5064, 0.611], ["Ga", 0.6725, 0.8322, 0.6116], ["Ga", 0.5069, 0.0044, 0.6073], ["Ga", 0.6771, 0.3403, 0.61], ["Ga", 0.8389, 0.6672, 0.6083], ["Ga", 0.8374, 0.1675, 0.6091], ["N", 0.1691, 0.6662, 0.5961], ["N", 0.3387, 0.0029, 0.5949], ["N", 0.1694, 0.1651, 0.5961], ["N", 0.3373, 0.5036, 0.5963], ["N", 0.502, 0.8315, 0.5974], ["N", 0.5085, 0.3407, 0.5964], ["N", 0.6709, 0.667, 0.596], ["N", 0.8341, 0.9985, 0.5952], ["N", 0.6733, 0.1735, 0.5949], ["N", 0.8387, 0.502, 0.595], ["N", 0.0042, 0.8329, 0.595], ["N", 0.0048, 0.3316, 0.5951], ["Ga", 0.1676, 0.6668, 0.5534], ["Ga", 0.3338, 0.9999, 0.5527], ["Ga", 0.1663, 0.1662, 0.553], ["Ga", 0.3343, 0.5012, 0.5536], ["Ga", 0.5003, 0.8322, 0.554], ["Ga", 0.5022, 0.3355, 0.5533], ["Ga", 0.667, 0.6669, 0.5536], ["Ga", 0.8328, 0.9994, 0.5532], ["Ga", 0.668, 0.1682, 0.5529], ["Ga", 0.8337, 0.5001, 0.5528], ["Ga", 0.0006, 0.8331, 0.5529], ["Ga", 0.0002, 0.3326, 0.5529], ["N", 0.0, 0.5, 0.5395], ["N", 0.1667, 0.8333, 0.5395], ["N", 0.0, 0.0, 0.5395], ["N", 0.1667, 0.3333, 0.5395], ["N", 0.3333, 0.6667, 0.5395], ["N", 0.3333, 0.1667, 0.5395], ["N", 0.5, 0.5, 0.5395], ["N", 0.6667, 0.8333, 0.5395], ["N", 0.5, 0.0, 0.5395], ["N", 0.6667, 0.3333, 0.5395], ["N", 0.8333, 0.6667, 0.5395], ["N", 0.8333, 0.1667, 0.5395], ["Ga", 0.0, 0.5, 0.4969], ["Ga", 0.1667, 0.8333, 0.4969], ["Ga", 0.0, 0.0, 0.4969], ["Ga", 0.1667, 0.3333, 0.4969], ["Ga", 0.3333, 0.6667, 0.4969], ["Ga", 0.3333, 0.1667, 0.4969], ["Ga", 0.5, 0.5, 0.4969], ["Ga", 0.6667, 0.8333, 0.4969], ["Ga", 0.5, 0.0, 0.4969], ["Ga", 0.6667, 0.3333, 0.4969], ["Ga", 0.8333, 0.6667, 0.4969], ["Ga", 0.8333, 0.1667, 0.4969], ["N", 0.1667, 0.6667, 0.483], ["N", 0.3333, 1.0, 0.483], ["N", 0.1667, 0.1667, 0.483], ["N", 0.3333, 0.5, 0.483], ["N", 0.5, 0.8333, 0.483], ["N", 0.5, 0.3333, 0.483], ["N", 0.6667, 0.6667, 0.483], ["N", 0.8333, 1.0, 0.483], ["N", 0.6667, 0.1667, 0.483], ["N", 0.8333, 0.5, 0.483], ["N", 0.0, 0.8333, 0.483], ["N", 1.0, 0.3333, 0.483], ["Ga", 0.1667, 0.6667, 0.4405], ["Ga", 0.3333, 1.0, 0.4405], ["Ga", 0.1667, 0.1667, 0.4405], ["Ga", 0.3333, 0.5, 0.4405], ["Ga", 0.5, 0.8333, 0.4405], ["Ga", 0.5, 0.3333, 0.4405], ["Ga", 0.6667, 0.6667, 0.4405], ["Ga", 0.8333, 1.0, 0.4405], ["Ga", 0.6667, 0.1667, 0.4405], ["Ga", 0.8333, 0.5, 0.4405], ["Ga", 0.0, 0.8333, 0.4405], ["Ga", 1.0, 0.3333, 0.4405], ["N", 0.0, 0.5, 0.4266], ["N", 0.1667, 0.8333, 0.4266], ["N", 0.0, 0.0, 0.4266], ["N", 0.1667, 0.3333, 0.4266], ["N", 0.3333, 0.6667, 0.4266], ["N", 0.3333, 0.1667, 0.4266], ["N", 0.5, 0.5, 0.4266], ["N", 0.6667, 0.8333, 0.4266], ["N", 0.5, 0.0, 0.4266], ["N", 0.6667, 0.3333, 0.4266], ["N", 0.8333, 0.6667, 0.4266], ["N", 0.8333, 0.1667, 0.4266], ["Ga", 0.0, 0.5, 0.384], ["Ga", 0.1667, 0.8333, 0.384], ["Ga", 0.0, 0.0, 0.384], ["Ga", 0.1667, 0.3333, 0.384], ["Ga", 0.3333, 0.6667, 0.384], ["Ga", 0.3333, 0.1667, 0.384], ["Ga", 0.5, 0.5, 0.384], ["Ga", 0.6667, 0.8333, 0.384], ["Ga", 0.5, 0.0, 0.384], ["Ga", 0.6667, 0.3333, 0.384], ["Ga", 0.8333, 0.6667, 0.384], ["Ga", 0.8333, 0.1667, 0.384], ["N", 0.1667, 0.6667, 0.3701], ["N", 0.3333, 1.0, 0.3701], ["N", 0.1667, 0.1667, 0.3701], ["N", 0.3333, 0.5, 0.3701], ["N", 0.5, 0.8333, 0.3701], ["N", 0.5, 0.3333, 0.3701], ["N", 0.6667, 0.6667, 0.3701], ["N", 0.8333, 1.0, 0.3701], ["N", 0.6667, 0.1667, 0.3701], ["N", 0.8333, 0.5, 0.3701], ["N", 0.0, 0.8333, 0.3701], ["N", 1.0, 0.3333, 0.3701], ["H", 0.3333, 1.0, 0.3479], ["H", 0.1667, 0.1667, 0.3479], ["H", 0.3333, 0.5, 0.3479], ["H", 0.5, 0.8333, 0.3479], ["H", 0.6667, 0.6667, 0.3479], ["H", 0.6667, 0.1667, 0.3479], ["H", 0.8333, 0.5, 0.3479], ["H", 0.0, 0.8333, 0.3479], ["H", 1.0, 0.3333, 0.3479], ["Ga", 0.989, 0.4953, 0.9976], ["Ga", 0.1606, 0.8315, 0.0012], ["Ga", 0.9968, 0.9998, 0.9999], ["Ga", 0.159, 0.3295, 0.0017], ["Ga", 0.3251, 0.6624, 0.0025], ["Ga", 0.3273, 0.1654, 0.0001], ["Ga", 0.495, 0.4968, 0.0007], ["Ga", 0.6638, 0.8319, 0.0084], ["Ga", 0.4955, 0.9989, 0.002], ["Ga", 0.664, 0.3329, 0.9994], ["Ga", 0.8306, 0.665, 0.9987], ["Ga", 0.8262, 0.1682, 0.997], ["N", 0.1571, 0.6627, 0.0142], ["N", 0.3277, 0.9977, 0.0146], ["N", 0.1604, 0.1643, 0.0148], ["N", 0.3287, 0.4972, 0.0144], ["N", 0.4951, 0.83, 0.0147], ["N", 0.497, 0.3314, 0.0143], ["N", 0.6638, 0.6644, 0.0139], ["N", 0.8301, 0.0017, 0.0134], ["N", 0.6628, 0.1659, 0.014], ["N", 0.8281, 0.4993, 0.0139], ["N", 0.994, 0.8325, 0.0136], ["N", 0.9924, 0.3311, 0.0135], ["Ga", 0.164, 0.6655, 0.0565], ["Ga", 0.3322, 0.0, 0.0568], ["Ga", 0.1665, 0.1665, 0.0568], ["Ga", 0.3328, 0.4991, 0.0569], ["Ga", 0.4979, 0.8331, 0.0579], ["Ga", 0.5002, 0.3325, 0.0564], ["Ga", 0.6669, 0.6642, 0.0573], ["Ga", 0.8356, 0.0032, 0.0569], ["Ga", 0.6673, 0.1676, 0.0563], ["Ga", 0.8331, 0.4996, 0.056], ["Ga", 0.9991, 0.8331, 0.0563], ["Ga", 0.9987, 0.3336, 0.0559], ["N", 0.0, 0.5, 0.0704], ["N", 0.1667, 0.8333, 0.0704], ["N", 0.0, 0.0, 0.0704], ["N", 0.1667, 0.3333, 0.0704], ["N", 0.3333, 0.6667, 0.0704], ["N", 0.3333, 0.1667, 0.0704], ["N", 0.5, 0.5, 0.0704], ["N", 0.6667, 0.8333, 0.0704], ["N", 0.5, 0.0, 0.0704], ["N", 0.6667, 0.3333, 0.0704], ["N", 0.8333, 0.6667, 0.0704], ["N", 0.8333, 0.1667, 0.0704], ["Ga", 0.0, 0.5, 0.1129], ["Ga", 0.1667, 0.8333, 0.1129], ["Ga", 0.0, 0.0, 0.1129], ["Ga", 0.1667, 0.3333, 0.1129], ["Ga", 0.3333, 0.6667, 0.1129], ["Ga", 0.3333, 0.1667, 0.1129], ["Ga", 0.5, 0.5, 0.1129], ["Ga", 0.6667, 0.8333, 0.1129], ["Ga", 0.5, 0.0, 0.1129], ["Ga", 0.6667, 0.3333, 0.1129], ["Ga", 0.8333, 0.6667, 0.1129], ["Ga", 0.8333, 0.1667, 0.1129], ["N", 0.1667, 0.6667, 0.1268], ["N", 0.3333, 1.0, 0.1268], ["N", 0.1667, 0.1667, 0.1268], ["N", 0.3333, 0.5, 0.1268], ["N", 0.5, 0.8333, 0.1268], ["N", 0.5, 0.3333, 0.1268], ["N", 0.6667, 0.6667, 0.1268], ["N", 0.8333, 1.0, 0.1268], ["N", 0.6667, 0.1667, 0.1268], ["N", 0.8333, 0.5, 0.1268], ["N", 0.0, 0.8333, 0.1268], ["N", 1.0, 0.3333, 0.1268], ["Ga", 0.1667, 0.6667, 0.1693], ["Ga", 0.3333, 1.0, 0.1693], ["Ga", 0.1667, 0.1667, 0.1693], ["Ga", 0.3333, 0.5, 0.1693], ["Ga", 0.5, 0.8333, 0.1693], ["Ga", 0.5, 0.3333, 0.1693], ["Ga", 0.6667, 0.6667, 0.1693], ["Ga", 0.8333, 1.0, 0.1693], ["Ga", 0.6667, 0.1667, 0.1693], ["Ga", 0.8333, 0.5, 0.1693], ["Ga", 0.0, 0.8333, 0.1693], ["Ga", 1.0, 0.3333, 0.1693], ["N", 0.0, 0.5, 0.1833], ["N", 0.1667, 0.8333, 0.1833], ["N", 0.0, 0.0, 0.1833], ["N", 0.1667, 0.3333, 0.1833], ["N", 0.3333, 0.6667, 0.1833], ["N", 0.3333, 0.1667, 0.1833], ["N", 0.5, 0.5, 0.1833], ["N", 0.6667, 0.8333, 0.1833], ["N", 0.5, 0.0, 0.1833], ["N", 0.6667, 0.3333, 0.1833], ["N", 0.8333, 0.6667, 0.1833], ["N", 0.8333, 0.1667, 0.1833], ["Ga", 0.0, 0.5, 0.2258], ["Ga", 0.1667, 0.8333, 0.2258], ["Ga", 0.0, 0.0, 0.2258], ["Ga", 0.1667, 0.3333, 0.2258], ["Ga", 0.3333, 0.6667, 0.2258], ["Ga", 0.3333, 0.1667, 0.2258], ["Ga", 0.5, 0.5, 0.2258], ["Ga", 0.6667, 0.8333, 0.2258], ["Ga", 0.5, 0.0, 0.2258], ["Ga", 0.6667, 0.3333, 0.2258], ["Ga", 0.8333, 0.6667, 0.2258], ["Ga", 0.8333, 0.1667, 0.2258], ["N", 0.1667, 0.6667, 0.2397], ["N", 0.3333, 1.0, 0.2397], ["N", 0.1667, 0.1667, 0.2397], ["N", 0.3333, 0.5, 0.2397], ["N", 0.5, 0.8333, 0.2397], ["N", 0.5, 0.3333, 0.2397], ["N", 0.6667, 0.6667, 0.2397], ["N", 0.8333, 1.0, 0.2397], ["N", 0.6667, 0.1667, 0.2397], ["N", 0.8333, 0.5, 0.2397], ["N", 0.0, 0.8333, 0.2397], ["N", 1.0, 0.3333, 0.2397], ["H", 0.3333, 1.0, 0.2619], ["H", 0.1667, 0.1667, 0.2619], ["H", 0.3333, 0.5, 0.2619], ["H", 0.5, 0.8333, 0.2619], ["H", 0.6667, 0.6667, 0.2619], ["H", 0.6667, 0.1667, 0.2619], ["H", 0.8333, 0.5, 0.2619], ["H", 0.0, 0.8333, 0.2619], ["H", 1.0, 0.3333, 0.2619], ["O", 0.3878, 0.687, 0.7971], ["N", 0.1526, 0.1712, 0.9083], ["O", 0.8459, 0.6567, 0.6492], ["O", 0.8375, 0.384, 0.7119], ["Mg", 0.6432, 0.0049, 0.9331], ["O", 0.0386, 0.9029, 0.6977], ["Hf", 0.4842, 0.9909, 0.7285], ["Hf", 0.8723, 0.5216, 0.6797], ["O", 0.042, 0.3253, 0.7054], ["O", 0.7171, 0.5252, 0.8478], ["O", 0.009, 0.3277, 0.9119], ["O", 0.3062, 0.6509, 0.6541], ["O", 0.8112, 0.4965, 0.9111], ["O", 0.6494, 0.1314, 0.6996], ["Hf", 0.131, 0.4634, 0.6732], ["O", 0.9871, 0.5619, 0.8403], ["Hf", 0.3514, 0.3539, 0.6752], ["Hf", 0.0173, 0.0518, 0.7222], ["N", 0.1979, 0.8579, 0.6495], ["O", 0.1946, 0.175, 0.6981], ["O", 0.58, 0.6222, 0.8853], ["O", 0.8467, 0.0297, 0.703], ["O", 0.7114, 0.8035, 0.7771], ["Hf", 0.7653, 0.0725, 0.8617], ["Mg", 0.1116, 0.9149, 0.8665], ["O", 0.0255, 0.1927, 0.7502], ["O", 0.6124, 0.1493, 0.9148], ["Hf", 0.3902, 0.8448, 0.8295], ["Hf", 0.1967, 0.3826, 0.7395], ["Mg", 0.9538, 0.4872, 0.7465], ["O", 0.9547, 0.8869, 0.749], ["O", 0.5027, 0.3263, 0.6976], ["O", 0.8295, 0.1494, 0.6483], ["Hf", 0.1827, 0.0144, 0.6676], ["O", 0.3661, 0.0263, 0.6924], ["O", 0.4965, 0.4933, 0.9608], ["Hf", 0.8412, 0.2083, 0.727], ["N", 0.2949, 0.4769, 0.9098], ["O", 0.4896, 0.5132, 0.6515], ["Hf", 0.9963, 0.2639, 0.7994], ["Mg", 0.5748, 0.8547, 0.7783], ["O", 0.4851, 0.9849, 0.9622], ["N", 0.5093, 0.1546, 0.7551], ["O", 0.4835, 0.8531, 0.691], ["O", 0.304, 0.6643, 0.9627], ["O", 0.1027, 0.3514, 0.8398], ["N", 0.8743, 0.2998, 0.7676], ["O", 0.4471, 0.8156, 0.748], ["Hf", 0.4325, 0.6639, 0.8915], ["N", 0.8161, 0.1589, 0.9562], ["O", 0.4871, 0.8331, 0.9163], ["O", 0.9981, 0.9704, 0.6486], ["N", 0.1664, 0.6634, 0.9124], ["Hf", 0.5003, 0.3199, 0.7411], ["N", 0.8515, 0.6487, 0.7092], ["Hf", 0.9755, 0.6668, 0.9303], ["O", 0.5538, 0.258, 0.8608], ["Hf", 0.1654, 0.3269, 0.8813], ["Hf", 0.3153, 0.5073, 0.8219], ["N", 0.9735, 0.4861, 0.9563], ["O", 0.5404, 0.0375, 0.647], ["O", 0.4959, 0.357, 0.9117], ["Hf", 0.0282, 0.7085, 0.809], ["O", 0.9842, 0.4638, 0.6478], ["O", 0.9877, 0.0868, 0.8022], ["O", 0.3345, 0.3699, 0.8577], ["Hf", 0.8341, 0.7928, 0.6758], ["O", 0.7739, 0.9192, 0.841], ["Mg", 0.6589, 0.4951, 0.9393], ["O", 0.092, 0.6191, 0.6913], ["O", 0.8118, 0.0366, 0.9029], ["N", 0.3166, 0.1679, 0.9597], ["N", 0.2325, 0.8087, 0.8018], ["O", 0.999, 0.0088, 0.959], ["N", 0.3294, 0.6543, 0.854], ["O", 0.8157, 0.2074, 0.8251], ["O", 0.6937, 0.3598, 0.6517], ["N", 0.6835, 0.8247, 0.6527], ["O", 0.0307, 0.6643, 0.7647], ["Hf", 0.2564, 0.7204, 0.7646], ["O", 0.6614, 0.3291, 0.9587], ["Hf", 0.151, 0.0027, 0.9323], ["Mg", 0.0489, 0.7818, 0.7295], ["O", 0.4917, 0.5043, 0.8174], ["Hf", 0.6629, 0.5148, 0.8035], ["Hf", 0.2793, 0.7977, 0.6814], ["O", 0.1892, 0.343, 0.6492], ["Hf", 0.8083, 0.3195, 0.9256], ["N", 0.2912, 0.9096, 0.8598], ["Hf", 0.336, 0.3381, 0.9379], ["Hf", 0.756, 0.7085, 0.7424], ["Hf", 0.5403, 0.1883, 0.6717], ["Hf", 0.1489, 0.5013, 0.9382], ["O", 0.1593, 0.5383, 0.7441], ["O", 0.3333, 0.3219, 0.7498], ["O", 0.152, 0.8324, 0.9598], ["Hf", 0.9612, 0.138, 0.9328], ["O", 0.3375, 0.0091, 0.9173], ["O", 0.8093, 0.2736, 0.8783], ["Mg", 0.1571, 0.6714, 0.8687], ["N", 0.032, 0.8396, 0.9056], ["O", 0.5561, 0.9845, 0.8047], ["O", 0.8263, 0.6581, 0.9587], ["Mg", 0.5011, 0.6807, 0.6785], ["Hf", 0.5308, 0.433, 0.8703], ["Hf", 0.3194, 0.8263, 0.9367], ["O", 0.3189, 0.4874, 0.7], ["O", 0.6348, 0.5079, 0.7577], ["Hf", 0.6664, 0.175, 0.7851], ["O", 0.5631, 0.9796, 0.8629], ["N", 0.6885, 0.3504, 0.8053], ["Hf", 0.7839, 0.3814, 0.8458], ["O", 0.8409, 0.6882, 0.7941], ["O", 0.0143, 0.8621, 0.8301], ["O", 0.6802, 0.0456, 0.75], ["O", 0.1601, 0.3318, 0.9607], ["O", 0.3598, 0.1917, 0.6488], ["Hf", 0.8673, 0.8889, 0.8083], ["Mg", 0.488, 0.1607, 0.9444], ["Hf", 0.6887, 0.9963, 0.6707], ["O", 0.2519, 0.836, 0.7278], ["O", 0.194, 0.4057, 0.7863], ["O", 0.6677, 0.7344, 0.7076], ["Hf", 0.4619, 0.0707, 0.8802]]}, "structure_after_r2scan": {"lattice_angstrom": [[9.567, 5.524, 0.0], [-9.567, 5.524, 0.0], [0.0, 0.0, 46.009]], "sites_fractional": [["Ga", 0.0022, 0.4964, 0.6081], ["Ga", 0.1709, 0.8338, 0.6099], ["Ga", 0.9985, 0.9961, 0.6086], ["Ga", 0.1718, 0.3333, 0.6086], ["Ga", 0.3333, 0.6665, 0.6119], ["Ga", 0.3424, 0.1715, 0.6068], ["Ga", 0.5056, 0.5062, 0.6111], ["Ga", 0.6735, 0.8326, 0.612], ["Ga", 0.5072, 0.0043, 0.6077], ["Ga", 0.6774, 0.3398, 0.6102], ["Ga", 0.8392, 0.6669, 0.6086], ["Ga", 0.8376, 0.167, 0.6092], ["N", 0.1695, 0.6658, 0.5961], ["N", 0.3393, 0.0031, 0.5949], ["N", 0.1701, 0.1653, 0.596], ["N", 0.3379, 0.5036, 0.5963], ["N", 0.5024, 0.8317, 0.5974], ["N", 0.509, 0.3406, 0.5963], ["N", 0.6717, 0.6671, 0.596], ["N", 0.8351, 0.9987, 0.5951], ["N", 0.6737, 0.1733, 0.5949], ["N", 0.8392, 0.5017, 0.5951], ["N", 0.0043, 0.8325, 0.5949], ["N", 0.0054, 0.3315, 0.5951], ["Ga", 0.1676, 0.6668, 0.5537], ["Ga", 0.3339, 0.9999, 0.5529], ["Ga", 0.1664, 0.1663, 0.5532], ["Ga", 0.3344, 0.5013, 0.5538], ["Ga", 0.5003, 0.8322, 0.5543], ["Ga", 0.5023, 0.3355, 0.5536], ["Ga", 0.6672, 0.667, 0.5538], ["Ga", 0.8329, 0.9994, 0.5534], ["Ga", 0.6679, 0.1682, 0.5531], ["Ga", 0.8338, 0.5001, 0.553], ["Ga", 0.0005, 0.833, 0.5531], ["Ga", 0.0003, 0.3326, 0.5531], ["N", 0.0, 0.5, 0.5395], ["N", 0.1667, 0.8333, 0.5395], ["N", 0.0, 0.0, 0.5395], ["N", 0.1667, 0.3333, 0.5395], ["N", 0.3333, 0.6667, 0.5395], ["N", 0.3333, 0.1667, 0.5395], ["N", 0.5, 0.5, 0.5395], ["N", 0.6667, 0.8333, 0.5395], ["N", 0.5, 0.0, 0.5395], ["N", 0.6667, 0.3333, 0.5395], ["N", 0.8333, 0.6667, 0.5395], ["N", 0.8333, 0.1667, 0.5395], ["Ga", 0.0, 0.5, 0.4969], ["Ga", 0.1667, 0.8333, 0.4969], ["Ga", 0.0, 0.0, 0.4969], ["Ga", 0.1667, 0.3333, 0.4969], ["Ga", 0.3333, 0.6667, 0.4969], ["Ga", 0.3333, 0.1667, 0.4969], ["Ga", 0.5, 0.5, 0.4969], ["Ga", 0.6667, 0.8333, 0.4969], ["Ga", 0.5, 0.0, 0.4969], ["Ga", 0.6667, 0.3333, 0.4969], ["Ga", 0.8333, 0.6667, 0.4969], ["Ga", 0.8333, 0.1667, 0.4969], ["N", 0.1667, 0.6667, 0.483], ["N", 0.3333, 1.0, 0.483], ["N", 0.1667, 0.1667, 0.483], ["N", 0.3333, 0.5, 0.483], ["N", 0.5, 0.8333, 0.483], ["N", 0.5, 0.3333, 0.483], ["N", 0.6667, 0.6667, 0.483], ["N", 0.8333, 1.0, 0.483], ["N", 0.6667, 0.1667, 0.483], ["N", 0.8333, 0.5, 0.483], ["N", 0.0, 0.8333, 0.483], ["N", 1.0, 0.3333, 0.483], ["Ga", 0.1667, 0.6667, 0.4405], ["Ga", 0.3333, 1.0, 0.4405], ["Ga", 0.1667, 0.1667, 0.4405], ["Ga", 0.3333, 0.5, 0.4405], ["Ga", 0.5, 0.8333, 0.4405], ["Ga", 0.5, 0.3333, 0.4405], ["Ga", 0.6667, 0.6667, 0.4405], ["Ga", 0.8333, 1.0, 0.4405], ["Ga", 0.6667, 0.1667, 0.4405], ["Ga", 0.8333, 0.5, 0.4405], ["Ga", 0.0, 0.8333, 0.4405], ["Ga", 1.0, 0.3333, 0.4405], ["N", 0.0, 0.5, 0.4266], ["N", 0.1667, 0.8333, 0.4266], ["N", 0.0, 0.0, 0.4266], ["N", 0.1667, 0.3333, 0.4266], ["N", 0.3333, 0.6667, 0.4266], ["N", 0.3333, 0.1667, 0.4266], ["N", 0.5, 0.5, 0.4266], ["N", 0.6667, 0.8333, 0.4266], ["N", 0.5, 0.0, 0.4266], ["N", 0.6667, 0.3333, 0.4266], ["N", 0.8333, 0.6667, 0.4266], ["N", 0.8333, 0.1667, 0.4266], ["Ga", 0.0, 0.5, 0.384], ["Ga", 0.1667, 0.8333, 0.384], ["Ga", 0.0, 0.0, 0.384], ["Ga", 0.1667, 0.3333, 0.384], ["Ga", 0.3333, 0.6667, 0.384], ["Ga", 0.3333, 0.1667, 0.384], ["Ga", 0.5, 0.5, 0.384], ["Ga", 0.6667, 0.8333, 0.384], ["Ga", 0.5, 0.0, 0.384], ["Ga", 0.6667, 0.3333, 0.384], ["Ga", 0.8333, 0.6667, 0.384], ["Ga", 0.8333, 0.1667, 0.384], ["N", 0.1667, 0.6667, 0.3701], ["N", 0.3333, 1.0, 0.3701], ["N", 0.1667, 0.1667, 0.3701], ["N", 0.3333, 0.5, 0.3701], ["N", 0.5, 0.8333, 0.3701], ["N", 0.5, 0.3333, 0.3701], ["N", 0.6667, 0.6667, 0.3701], ["N", 0.8333, 1.0, 0.3701], ["N", 0.6667, 0.1667, 0.3701], ["N", 0.8333, 0.5, 0.3701], ["N", 0.0, 0.8333, 0.3701], ["N", 1.0, 0.3333, 0.3701], ["H", 0.3333, 1.0, 0.3479], ["H", 0.1667, 0.1667, 0.3479], ["H", 0.3333, 0.5, 0.3479], ["H", 0.5, 0.8333, 0.3479], ["H", 0.6667, 0.6667, 0.3479], ["H", 0.6667, 0.1667, 0.3479], ["H", 0.8333, 0.5, 0.3479], ["H", 0.0, 0.8333, 0.3479], ["H", 1.0, 0.3333, 0.3479], ["Ga", 0.9892, 0.4959, 0.9973], ["Ga", 0.1615, 0.8325, 0.0008], ["Ga", 0.9975, 0.0007, 0.9998], ["Ga", 0.1599, 0.3305, 0.0014], ["Ga", 0.3252, 0.6635, 0.0022], ["Ga", 0.3275, 0.1671, 0.9995], ["Ga", 0.4955, 0.4976, 0.0004], ["Ga", 0.6642, 0.8328, 0.0077], ["Ga", 0.4961, 0.0003, 0.0017], ["Ga", 0.6644, 0.334, 0.999], ["Ga", 0.8311, 0.6656, 0.9985], ["Ga", 0.8272, 0.1692, 0.9969], ["N", 0.1577, 0.6639, 0.0142], ["N", 0.3282, 0.9989, 0.0144], ["N", 0.1608, 0.1652, 0.0148], ["N", 0.3297, 0.4987, 0.0144], ["N", 0.4956, 0.831, 0.0147], ["N", 0.4977, 0.3327, 0.0142], ["N", 0.6642, 0.6653, 0.0138], ["N", 0.8308, 0.0021, 0.0135], ["N", 0.6633, 0.167, 0.014], ["N", 0.8283, 0.5, 0.0139], ["N", 0.9946, 0.8333, 0.0135], ["N", 0.9935, 0.332, 0.0136], ["Ga", 0.1638, 0.6656, 0.0563], ["Ga", 0.3322, 0.0002, 0.0564], ["Ga", 0.1666, 0.1667, 0.0566], ["Ga", 0.3328, 0.4992, 0.0566], ["Ga", 0.4979, 0.8332, 0.0576], ["Ga", 0.5001, 0.3325, 0.0561], ["Ga", 0.6669, 0.6643, 0.0569], ["Ga", 0.8357, 0.0033, 0.0566], ["Ga", 0.6673, 0.1679, 0.056], ["Ga", 0.833, 0.4995, 0.0558], ["Ga", 0.9992, 0.8332, 0.056], ["Ga", 0.9988, 0.3337, 0.0557], ["N", 0.0, 0.5, 0.0704], ["N", 0.1667, 0.8333, 0.0704], ["N", 0.0, 0.0, 0.0704], ["N", 0.1667, 0.3333, 0.0704], ["N", 0.3333, 0.6667, 0.0704], ["N", 0.3333, 0.1667, 0.0704], ["N", 0.5, 0.5, 0.0704], ["N", 0.6667, 0.8333, 0.0704], ["N", 0.5, 0.0, 0.0704], ["N", 0.6667, 0.3333, 0.0704], ["N", 0.8333, 0.6667, 0.0704], ["N", 0.8333, 0.1667, 0.0704], ["Ga", 0.0, 0.5, 0.1129], ["Ga", 0.1667, 0.8333, 0.1129], ["Ga", 0.0, 0.0, 0.1129], ["Ga", 0.1667, 0.3333, 0.1129], ["Ga", 0.3333, 0.6667, 0.1129], ["Ga", 0.3333, 0.1667, 0.1129], ["Ga", 0.5, 0.5, 0.1129], ["Ga", 0.6667, 0.8333, 0.1129], ["Ga", 0.5, 0.0, 0.1129], ["Ga", 0.6667, 0.3333, 0.1129], ["Ga", 0.8333, 0.6667, 0.1129], ["Ga", 0.8333, 0.1667, 0.1129], ["N", 0.1667, 0.6667, 0.1268], ["N", 0.3333, 1.0, 0.1268], ["N", 0.1667, 0.1667, 0.1268], ["N", 0.3333, 0.5, 0.1268], ["N", 0.5, 0.8333, 0.1268], ["N", 0.5, 0.3333, 0.1268], ["N", 0.6667, 0.6667, 0.1268], ["N", 0.8333, 1.0, 0.1268], ["N", 0.6667, 0.1667, 0.1268], ["N", 0.8333, 0.5, 0.1268], ["N", 0.0, 0.8333, 0.1268], ["N", 1.0, 0.3333, 0.1268], ["Ga", 0.1667, 0.6667, 0.1693], ["Ga", 0.3333, 1.0, 0.1693], ["Ga", 0.1667, 0.1667, 0.1693], ["Ga", 0.3333, 0.5, 0.1693], ["Ga", 0.5, 0.8333, 0.1693], ["Ga", 0.5, 0.3333, 0.1693], ["Ga", 0.6667, 0.6667, 0.1693], ["Ga", 0.8333, 1.0, 0.1693], ["Ga", 0.6667, 0.1667, 0.1693], ["Ga", 0.8333, 0.5, 0.1693], ["Ga", 0.0, 0.8333, 0.1693], ["Ga", 1.0, 0.3333, 0.1693], ["N", 0.0, 0.5, 0.1833], ["N", 0.1667, 0.8333, 0.1833], ["N", 0.0, 0.0, 0.1833], ["N", 0.1667, 0.3333, 0.1833], ["N", 0.3333, 0.6667, 0.1833], ["N", 0.3333, 0.1667, 0.1833], ["N", 0.5, 0.5, 0.1833], ["N", 0.6667, 0.8333, 0.1833], ["N", 0.5, 0.0, 0.1833], ["N", 0.6667, 0.3333, 0.1833], ["N", 0.8333, 0.6667, 0.1833], ["N", 0.8333, 0.1667, 0.1833], ["Ga", 0.0, 0.5, 0.2258], ["Ga", 0.1667, 0.8333, 0.2258], ["Ga", 0.0, 0.0, 0.2258], ["Ga", 0.1667, 0.3333, 0.2258], ["Ga", 0.3333, 0.6667, 0.2258], ["Ga", 0.3333, 0.1667, 0.2258], ["Ga", 0.5, 0.5, 0.2258], ["Ga", 0.6667, 0.8333, 0.2258], ["Ga", 0.5, 0.0, 0.2258], ["Ga", 0.6667, 0.3333, 0.2258], ["Ga", 0.8333, 0.6667, 0.2258], ["Ga", 0.8333, 0.1667, 0.2258], ["N", 0.1667, 0.6667, 0.2397], ["N", 0.3333, 1.0, 0.2397], ["N", 0.1667, 0.1667, 0.2397], ["N", 0.3333, 0.5, 0.2397], ["N", 0.5, 0.8333, 0.2397], ["N", 0.5, 0.3333, 0.2397], ["N", 0.6667, 0.6667, 0.2397], ["N", 0.8333, 1.0, 0.2397], ["N", 0.6667, 0.1667, 0.2397], ["N", 0.8333, 0.5, 0.2397], ["N", 0.0, 0.8333, 0.2397], ["N", 1.0, 0.3333, 0.2397], ["H", 0.3333, 1.0, 0.2619], ["H", 0.1667, 0.1667, 0.2619], ["H", 0.3333, 0.5, 0.2619], ["H", 0.5, 0.8333, 0.2619], ["H", 0.6667, 0.6667, 0.2619], ["H", 0.6667, 0.1667, 0.2619], ["H", 0.8333, 0.5, 0.2619], ["H", 0.0, 0.8333, 0.2619], ["H", 1.0, 0.3333, 0.2619], ["O", 0.3891, 0.6865, 0.7971], ["N", 0.1524, 0.1726, 0.9082], ["O", 0.8466, 0.6563, 0.6493], ["O", 0.8388, 0.3853, 0.7119], ["Mg", 0.643, 0.0055, 0.9329], ["O", 0.0393, 0.9042, 0.6977], ["Hf", 0.4837, 0.992, 0.7287], ["Hf", 0.8754, 0.5223, 0.6799], ["O", 0.0439, 0.3268, 0.7056], ["O", 0.7211, 0.5288, 0.8473], ["O", 0.0079, 0.3275, 0.9124], ["O", 0.308, 0.6518, 0.6538], ["O", 0.8117, 0.4972, 0.9109], ["O", 0.6499, 0.1318, 0.6995], ["Hf", 0.1333, 0.463, 0.6735], ["O", 0.9894, 0.5645, 0.8404], ["Hf", 0.3541, 0.3543, 0.6755], ["Hf", 0.0192, 0.0541, 0.7224], ["N", 0.1985, 0.8577, 0.6496], ["O", 0.1952, 0.1763, 0.6976], ["O", 0.5793, 0.6225, 0.8848], ["O", 0.8489, 0.0315, 0.7029], ["O", 0.7135, 0.8068, 0.7773], ["Hf", 0.7653, 0.0752, 0.8615], ["Mg", 0.1126, 0.9166, 0.8666], ["O", 0.0263, 0.194, 0.7502], ["O", 0.613, 0.1504, 0.9146], ["Hf", 0.3911, 0.8454, 0.8296], ["Hf", 0.1984, 0.3827, 0.7397], ["Mg", 0.9587, 0.4886, 0.7464], ["O", 0.9566, 0.8893, 0.7488], ["O", 0.5048, 0.327, 0.6976], ["O", 0.8282, 0.1475, 0.6481], ["Hf", 0.1837, 0.0154, 0.668], ["O", 0.3655, 0.0263, 0.6922], ["O", 0.4978, 0.4952, 0.9605], ["Hf", 0.8414, 0.2088, 0.7274], ["N", 0.2938, 0.4779, 0.9097], ["O", 0.4909, 0.5123, 0.6513], ["Hf", 0.9985, 0.2652, 0.7995], ["Mg", 0.5768, 0.8583, 0.7785], ["O", 0.4846, 0.9855, 0.9621], ["N", 0.5105, 0.1561, 0.7551], ["O", 0.4847, 0.8539, 0.691], ["O", 0.3035, 0.6663, 0.9626], ["O", 0.1016, 0.3552, 0.8394], ["N", 0.8763, 0.3015, 0.7676], ["O", 0.449, 0.818, 0.7483], ["Hf", 0.4331, 0.6648, 0.8913], ["N", 0.8153, 0.1572, 0.9564], ["O", 0.4868, 0.8335, 0.9163], ["O", 0.0002, 0.97, 0.6483], ["N", 0.1657, 0.6639, 0.9127], ["Hf", 0.5038, 0.3225, 0.7412], ["N", 0.8528, 0.6506, 0.7088], ["Hf", 0.9754, 0.6682, 0.93], ["O", 0.5557, 0.2616, 0.8603], ["Hf", 0.1625, 0.3287, 0.8813], ["Hf", 0.3154, 0.5068, 0.8222], ["N", 0.9716, 0.4845, 0.9564], ["O", 0.5395, 0.0367, 0.6471], ["O", 0.4964, 0.3612, 0.9106], ["Hf", 0.0285, 0.7093, 0.809], ["O", 0.9863, 0.4632, 0.6477], ["O", 0.9886, 0.0876, 0.802], ["O", 0.3286, 0.3657, 0.8576], ["Hf", 0.836, 0.7914, 0.6762], ["O", 0.7753, 0.9224, 0.841], ["Mg", 0.6591, 0.4952, 0.9385], ["O", 0.094, 0.6172, 0.6915], ["O", 0.8114, 0.0391, 0.9027], ["N", 0.3183, 0.1704, 0.9593], ["N", 0.2328, 0.8074, 0.8021], ["O", 0.9994, 0.0099, 0.9592], ["N", 0.3295, 0.6536, 0.8541], ["O", 0.8154, 0.2096, 0.8248], ["O", 0.6935, 0.3576, 0.6514], ["N", 0.6837, 0.8242, 0.6529], ["O", 0.0334, 0.6657, 0.7647], ["Hf", 0.2586, 0.7214, 0.7648], ["O", 0.66, 0.3296, 0.9586], ["Hf", 0.152, 0.005, 0.932], ["Mg", 0.05, 0.784, 0.7299], ["O", 0.4949, 0.505, 0.82], ["Hf", 0.6653, 0.5195, 0.8036], ["Hf", 0.2806, 0.7975, 0.6815], ["O", 0.1906, 0.3432, 0.6491], ["Hf", 0.8089, 0.3207, 0.9252], ["N", 0.2931, 0.911, 0.86], ["Hf", 0.339, 0.3416, 0.9371], ["Hf", 0.7569, 0.7108, 0.7428], ["Hf", 0.5418, 0.1883, 0.6721], ["Hf", 0.1496, 0.5025, 0.9384], ["O", 0.1631, 0.5391, 0.7443], ["O", 0.3324, 0.3165, 0.7489], ["O", 0.1519, 0.8332, 0.9599], ["Hf", 0.9603, 0.1376, 0.9326], ["O", 0.3378, 0.0106, 0.9169], ["O", 0.8119, 0.276, 0.8781], ["Mg", 0.1586, 0.6729, 0.8687], ["N", 0.032, 0.8411, 0.9059], ["O", 0.5568, 0.9867, 0.805], ["O", 0.8254, 0.6579, 0.9587], ["Mg", 0.5029, 0.6811, 0.6788], ["Hf", 0.5296, 0.4355, 0.8685], ["Hf", 0.319, 0.8281, 0.9361], ["O", 0.3207, 0.4885, 0.6997], ["O", 0.6312, 0.512, 0.758], ["Hf", 0.668, 0.1781, 0.7853], ["O", 0.5636, 0.9817, 0.863], ["N", 0.6934, 0.3565, 0.8046], ["Hf", 0.7861, 0.3844, 0.8455], ["O", 0.8429, 0.691, 0.7934], ["O", 0.0158, 0.8633, 0.8301], ["O", 0.68, 0.0476, 0.7502], ["O", 0.163, 0.3351, 0.9609], ["O", 0.3597, 0.1921, 0.6485], ["Hf", 0.8689, 0.8907, 0.8087], ["Mg", 0.488, 0.1606, 0.9441], ["Hf", 0.6909, 0.9961, 0.6715], ["O", 0.2528, 0.8365, 0.7277], ["O", 0.197, 0.4041, 0.7862], ["O", 0.6702, 0.7369, 0.7077], ["Hf", 0.4633, 0.0742, 0.8798]]}, "definitions": "The barrier for holes is the channel's valence edge less the insulator's, and that for electrons is the insulator's conduction edge less the channel's. By our own rule, the glass's valence edge passes over one filled level for every 20 anions, which in oxides usually puts it 0.2 to 0.7 eV under the highest, and with nitrogen can put it further. Its conduction edge passes over up to as many empty levels that are spread over fewer than ten atoms.", "run_times": ["r²SCAN and HSE06 on the channel's crystal (4 atoms): 11 s on 16 vCPUs (Intel Xeon).", "melt, quench and vibrations of the glass with PET-MAD, 6 runs (105 atoms): 2,338 to 2,415 s each on 4 vCPUs (AMD EPYC).", "r²SCAN relaxation of the glass in the DFT code, 6 runs (105 atoms): 287 to 803 s each on 16 vCPUs (Intel Xeon).", "levels of the glass in the DFT code, once with HSE06 and twice with dielectric-dependent PBE0, 6 runs (105 atoms): 894 to 1,557 s each on 16 vCPUs (Intel Xeon).", "melt and quench of the insulator on the channel with PET-MAD, 10 runs (292 atoms): 609 to 1,694 s each on 16 vCPUs (AMD EPYC, Intel Xeon).", "r²SCAN relaxation of the stack in the DFT code, 10 runs (382 atoms): 491 to 1,454 s each on 16 vCPUs (Intel Xeon)."]}